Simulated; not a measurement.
{"series": "elimination from an adsorbed fragment, as the site changes (reaction: GeH₂* → Ge* + H₂(g); crystal: Si; face: (001)-2×1; cover of the other sites: none; top layers: with its top layer of Ge)", "what_changes": "the site", "about": "These values are gathered from the members' own records, and the series may have further members that aren't given here. A pair of members is compared in the methods that have both. The methods disagree on it if two put it in opposite orders, each by more than any stated margin, and it's otherwise too close to tell if one is within that margin. Signs are counted likewise. A percentage is null where the mean size is within the margin. Agreement between methods doesn't show that they're right.", "quantities": [{"quantity": "the barrier from the lowest earlier minimum on the surface to the saddle, in eV", "methods_and_checks": ["Plane-wave PAW DFT on slabs in the DFT code, with no zero-point terms. A learned potential proposed the structures, r²SCAN+rVV10 converged them, and any other method is a single point on those. This sort of step hasn't been checked against measurements. Where 17 of our saddles' energies from the gas were set against experiments, mostly for small molecules on silicon and metals, r²SCAN+rVV10 was off by 0.38 eV on average (70% of their mean size), and too low in 16. On the same structures the error was 0.30 eV (55%) in rev-vdW-DF2, 0.28 eV (51%) in RPBE. RPBE has no dispersion term, so can put a state that dispersion binds, as it does a large adsorbed molecule, far too high. The methods' agreement is therefore also counted without it."], "members": [{"member": "bridging neighbouring atoms of two dimers in one row (Ge and Ge)", "note": "Its own record lists a doubt.", "r²SCAN+rVV10": 1.41, "HSE06-D3(BJ)": 1.41, "rev-vdW-DF2": 1.21, "RPBE": 1.25}, {"member": "bridging the two atoms of one dimer (Ge and Ge)", "note": "Its own record lists a doubt.", "r²SCAN+rVV10": 1.09, "HSE06-D3(BJ)": 1.09, "rev-vdW-DF2": 0.9, "RPBE": 0.95}], "agreement": {"margin": 0.03, "all methods but RPBE": {"on_each_member's_sign": {"agree": 2, "disagree": 0}, "on_each_pair's_order": {"agree": 1, "disagree": 0}}, "all methods": {"on_each_member's_sign": {"agree": 2, "disagree": 0}, "on_each_pair's_order": {"agree": 1, "disagree": 0}}, "HSE06-D3(BJ) against r²SCAN+rVV10": {"on_each_member's_sign": {"agree": 2, "disagree": 0}, "on_each_pair's_order": {"agree": 1, "disagree": 0}, "mean_difference": 0.0, "mean_absolute_difference_as_percent_of_the_mean_size": 0.0, "mean_absolute_difference_in_changes_between_members_as_percent_of_their_mean_size": 0.0}, "rev-vdW-DF2 against r²SCAN+rVV10": {"on_each_member's_sign": {"agree": 2, "disagree": 0}, "on_each_pair's_order": {"agree": 1, "disagree": 0}, "mean_difference": -0.195, "mean_absolute_difference_as_percent_of_the_mean_size": 15.6, "mean_absolute_difference_in_changes_between_members_as_percent_of_their_mean_size": 3.1}, "RPBE against r²SCAN+rVV10": {"on_each_member's_sign": {"agree": 2, "disagree": 0}, "on_each_pair's_order": {"agree": 1, "disagree": 0}, "mean_difference": -0.15, "mean_absolute_difference_as_percent_of_the_mean_size": 12.0, "mean_absolute_difference_in_changes_between_members_as_percent_of_their_mean_size": 6.2}}}, {"quantity": "the largest rise on the whole way from the reactants to the products, any desorption included, in eV", "methods_and_checks": ["Plane-wave PAW DFT on slabs in the DFT code, with no zero-point terms. A learned potential proposed the structures, r²SCAN+rVV10 converged them, and any other method is a single point on those. This sort of step hasn't been checked against measurements. Where 17 of our saddles' energies from the gas were set against experiments, mostly for small molecules on silicon and metals, r²SCAN+rVV10 was off by 0.38 eV on average (70% of their mean size), and too low in 16. On the same structures the error was 0.30 eV (55%) in rev-vdW-DF2, 0.28 eV (51%) in RPBE. RPBE has no dispersion term, so can put a state that dispersion binds, as it does a large adsorbed molecule, far too high. The methods' agreement is therefore also counted without it."], "members": [{"member": "bridging neighbouring atoms of two dimers in one row (Ge and Ge)", "note": "Its own record lists a doubt.", "r²SCAN+rVV10": 1.41, "HSE06-D3(BJ)": 1.41, "rev-vdW-DF2": 1.21, "RPBE": 1.25}, {"member": "bridging the two atoms of one dimer (Ge and Ge)", "note": "Its own record lists a doubt.", "r²SCAN+rVV10": 1.09, "HSE06-D3(BJ)": 1.09, "rev-vdW-DF2": 0.9, "RPBE": 0.95}], "agreement": {"margin": 0.03, "all methods but RPBE": {"on_each_member's_sign": {"agree": 2, "disagree": 0}, "on_each_pair's_order": {"agree": 1, "disagree": 0}}, "all methods": {"on_each_member's_sign": {"agree": 2, "disagree": 0}, "on_each_pair's_order": {"agree": 1, "disagree": 0}}, "HSE06-D3(BJ) against r²SCAN+rVV10": {"on_each_member's_sign": {"agree": 2, "disagree": 0}, "on_each_pair's_order": {"agree": 1, "disagree": 0}, "mean_difference": 0.0, "mean_absolute_difference_as_percent_of_the_mean_size": 0.0, "mean_absolute_difference_in_changes_between_members_as_percent_of_their_mean_size": 0.0}, "rev-vdW-DF2 against r²SCAN+rVV10": {"on_each_member's_sign": {"agree": 2, "disagree": 0}, "on_each_pair's_order": {"agree": 1, "disagree": 0}, "mean_difference": -0.195, "mean_absolute_difference_as_percent_of_the_mean_size": 15.6, "mean_absolute_difference_in_changes_between_members_as_percent_of_their_mean_size": 3.1}, "RPBE against r²SCAN+rVV10": {"on_each_member's_sign": {"agree": 2, "disagree": 0}, "on_each_pair's_order": {"agree": 1, "disagree": 0}, "mean_difference": -0.15, "mean_absolute_difference_as_percent_of_the_mean_size": 12.0, "mean_absolute_difference_in_changes_between_members_as_percent_of_their_mean_size": 6.2}}}, {"quantity": "the reaction energy, in eV", "methods_and_checks": ["Plane-wave PAW DFT on slabs in the DFT code, with no zero-point terms. A learned potential proposed the structures, r²SCAN+rVV10 converged them, and any other method is a single point on those. This sort of step hasn't been checked against measurements. Where 17 of our saddles' energies from the gas were set against experiments, mostly for small molecules on silicon and metals, r²SCAN+rVV10 was off by 0.38 eV on average (70% of their mean size), and too low in 16. On the same structures the error was 0.30 eV (55%) in rev-vdW-DF2, 0.28 eV (51%) in RPBE. RPBE has no dispersion term, so can put a state that dispersion binds, as it does a large adsorbed molecule, far too high. The methods' agreement is therefore also counted without it."], "members": [{"member": "bridging neighbouring atoms of two dimers in one row (Ge and Ge)", "note": "Its own record lists a doubt.", "r²SCAN+rVV10": 0.45, "HSE06-D3(BJ)": 0.47, "rev-vdW-DF2": 0.18, "RPBE": 0.13}, {"member": "bridging the two atoms of one dimer (Ge and Ge)", "note": "Its own record lists a doubt.", "r²SCAN+rVV10": 0.71, "HSE06-D3(BJ)": 0.68, "rev-vdW-DF2": 0.31, "RPBE": 0.24}], "agreement": {"margin": 0.03, "all methods but RPBE": {"on_each_member's_sign": {"agree": 2, "disagree": 0}, "on_each_pair's_order": {"agree": 1, "disagree": 0}}, "all methods": {"on_each_member's_sign": {"agree": 2, "disagree": 0}, "on_each_pair's_order": {"agree": 1, "disagree": 0}}, "HSE06-D3(BJ) against r²SCAN+rVV10": {"on_each_member's_sign": {"agree": 2, "disagree": 0}, "on_each_pair's_order": {"agree": 1, "disagree": 0}, "mean_difference": -0.005, "mean_absolute_difference_as_percent_of_the_mean_size": 4.3, "mean_absolute_difference_in_changes_between_members_as_percent_of_their_mean_size": 19.2}, "rev-vdW-DF2 against r²SCAN+rVV10": {"on_each_member's_sign": {"agree": 2, "disagree": 0}, "on_each_pair's_order": {"agree": 1, "disagree": 0}, "mean_difference": -0.335, "mean_absolute_difference_as_percent_of_the_mean_size": 57.8, "mean_absolute_difference_in_changes_between_members_as_percent_of_their_mean_size": 50.0}, "RPBE against r²SCAN+rVV10": {"on_each_member's_sign": {"agree": 2, "disagree": 0}, "on_each_pair's_order": {"agree": 1, "disagree": 0}, "mean_difference": -0.395, "mean_absolute_difference_as_percent_of_the_mean_size": 68.1, "mean_absolute_difference_in_changes_between_members_as_percent_of_their_mean_size": 57.7}}}]}